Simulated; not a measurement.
{"formula": "Fe2ZrF8", "space_group": "C2/m", "property": "orbital make-up of the electronic states", "method": {"name": "r²SCAN+U (U = 2.5 eV on Fe), with Löwdin's projections of the states", "program": "our DFT code", "known_error": "In our tests on eleven compounds of Cr to Ni, VASP's U, which acts on other orbitals than our DFT code's, gave the d states 1 to 9 points more of the valence edge, in one made the lowest empty state another band's, and moved the d states' centre up by up to 0.4 eV and the anion's p down by up to 0.6 in the five where those were compared, while another choice of orbitals often changes a share by 10 to 60% of itself."}, "notes": ["Our DFT code projects the states on free atoms' orbitals, made orthogonal by Löwdin's method, and our own script averages over energy, so counts and shares are approximate.", "A shell's centre is the mean energy of the middle 80% of its filled states, over all its element's atoms, and its marks are the means around their 10% and 90% points. Its count includes its share of the bonds, so a formally empty shell has one too.", "What a shell has below the lowest energy that is counted, as in the 2s bands of N, O and F, is left out, so its count can be short.", "Energies are from the valence-band top, and states are counted down to −12 eV. A shell may have gaps between its marks, so its centre is a mean and needn't be a level. Weight in a distant band can pull a mark far out, and the centre too.", "The U lowers the filled states of the shell that it acts on and raises the empty ones, so these figures depend on its size.", "The shares of the highest filled and the lowest empty state are means over any states that are degenerate with them. Those within 0.3 eV can differ, since a flatter band nearby can outweigh that state.", "The rest of the states lies in shells that aren't named, such as most elements' outer s, or in no orbital, as between the atoms. Most metals' empty p shells aren't projected on, so their neighbours' counts and shares take in part of that weight.", "The remaining notes are on the crystal's structure and ground state.", "In our tests on five chlorides and bromides, the gap in r²SCAN with a U was up to 1.5 eV too narrow. We have tested no fluoride, whose gap may be several eV too narrow.", "r²SCAN+U can choose the wrong magnetic order, or give one to a crystal that really has none."], "caution": "The crystal's structure or ground state is in some doubt; see the notes after the results.", "structure": {"cell": {"a": 9.479, "b": 7.106, "c": 4.376, "beta": 95.19}, "sites": [["Fe", "4i", 0.3785, 0, 0.7255], ["Zr", "2a", 0, 0, 0], ["F", "4i", 0.1713, 0, 0.7542], ["F", "4i", 0.409, 0, 0.2383], ["F", "8j", 0.1006, 0.2046, 0.2514]], "relaxed_in": "r²SCAN+U (U = 2.5 eV on Fe)", "starting_structure": "a calculated one from the Alexandria database"}, "values": {"filled_shells": {"Fe 3d": {"electrons_per_atom": 6.1, "centre_eV": -3.3, "lower_mark_eV": -6.5, "upper_mark_eV": -0.4}, "Zr 4d": {"electrons_per_atom": 1.5, "centre_eV": -6.38, "lower_mark_eV": -7.6, "upper_mark_eV": -4.6}, "F 2p": {"electrons_per_atom": 5.6, "centre_eV": -5.25, "lower_mark_eV": -6.9, "upper_mark_eV": -3.7}}, "shares_within_0.3_eV_of_the_valence_band_top_percent": {"Fe 3d": 94, "F 2p": 5}, "shares_within_0.3_eV_of_the_conduction_band_bottom_percent": {"Zr 4d": 60, "Fe 3d": 25, "F 2p": 10, "the rest": 5}, "shares_of_the_highest_filled_state_percent": {"Fe 3d": 93, "F 2p": 6}, "shares_of_the_lowest_empty_state_percent": {"Zr 4d": 64, "F 2p": 11, "Fe 3d": 9, "the rest": 17}}, "ground_state": {"method": "r²SCAN+U", "program": "our DFT code", "energy_above_hull_meV_per_atom": 70, "magnetic_order": "antiferromagnetic"}, "notes_on_the_results": {"notes": ["The remaining notes are on the crystal's structure and ground state.", "The electrons with a U may settle in several states, and this is the lowest that a search found in this cell."]}, "run_times": {"this_property": ["Our DFT code, r²SCAN+U single point with density of states (22 atoms, 75 k-points, 700-point k-mesh for the density of states, spin-polarised): 63 s on 16 vCPUs (AMD EPYC)."]}}